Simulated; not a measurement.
{"material": "amorphous InGaZnO₄", "defect": "C in place of O", "method": "These results are calculated by density functional theory, in the hybrid HSE06 unless a key names another functional. The film is modelled by 6 periodic cells, with no surface, which were chosen from 8 for a low energy and a wide gap. First the learned potential PET-MAD-S 1.6 quenched them from the melt at about 60 K/ps, with springs to keep hot anions from pairing. r²SCAN then aged each by keeping whichever of over 100 local disturbances lowered it, and r²SCAN+rVV10 relaxed it to zero stress. Plain r²SCAN then relaxed its atoms once more. Each site is a random O atom of a cell. The film only relaxes about the defect, and isn't melted or annealed with it, so an impurity that was there during growth may be bonded otherwise. Our plane-wave PAW DFT code relaxed each charge at fixed volume and spin, first in r²SCAN (500 eV) from distorted starts and from the neighbouring charges' structures, and then in HSE06 (450 eV) from the best of those, at the k-point (¼, ¼, ¼), with Γ too for the band edges. Spin–orbit coupling and zero-point motion are left out. Charged cells have Kumagai and Oba's correction, and vertical levels that of Gake et al., both in our own code, with the film's dielectric constants from perturbation theory in r²SCAN, at Γ in one to three of its cells.", "known_error": "In our tests, mostly on vacancies, H and main-group guests in oxides and nitrides, a site's thermodynamic level in HSE06 moved by 0.05 eV in VASP at the same structures (root mean square), by 0.2 in a cell four times as large, and by 0.2 with 60% more starts, which moved a mean of six sites by 0.1. Most hardly moved, and a few by 1 eV or more. Those starts moved HSE06's vertical levels by 0.4 eV, and formation energies in both HSE06 and r²SCAN by 0.2, apart from two sites in Si₃N₄. Where we compared them, HSE06's gaps of such cells lay from about 1.5 eV under measured ones (SiO₂ and AlN) to about 1 over (Nb₂O₅), so whether a level near an edge is in a real film's gap isn't settled.", "check_against_measurements": "In HSE06, eleven vertical levels in amorphous oxides were 0.9 eV from measured absorption, photoemission and detrapping energies (root mean square), which misses our bar of 0.6, though an absorption also has the attraction that these leave out. The error in a change was 1.2 eV, against 2.1 for predicting none. HSE06's thermodynamic levels in two silicate glasses failed against redox potentials in melts: under 80% of pairs were in order, and changes were worse than predicting none. A melt compensates each charge and these cells don't, and the errors follow the defect's charge, by about 1 eV for each unit.", "warnings": [], "definitions": "A level is the Fermi level at which two relaxed charges are equal in energy, whatever barrier lies between them. A vertical level keeps the atoms of its first charge, and has no attraction between electron and hole. Each method's edges are its own highest filled and lowest empty levels of the same cell with nothing added. They can be tail states, and they and the film's own traps can lie on the miscoordinated atoms that a fast quench leaves. U is the level at which a charge gains an electron less that at which it loses one. It is given only at sites where every carrier is on or beside the defect, so its mean needn't be the difference of the mean levels. A carrier counts as spread if under about half of it lies in a sphere of 15 atoms' volume. So small a cell can't hold a shallow, hydrogen-like state. A state with no unpaired electron is spin-restricted. Each method has its own state of each charge, which is the lowest that it found, except that one with a spread carrier has to be 0.7 eV lower to count, and one with a carrier trapped elsewhere 0.5 eV. Charges that weren't tried can be lower, as the film itself can trap further carriers. A bond is any contact within 0.45 Å of the covalent radii's sum that no third atom bridges at over 80°. Formation energies have the Fermi level at the method's own valence edge, and exchange atoms with graphite and O₂ molecules. They leave out what the glass itself gained, where undoing the defect shows a gain.", "charges_tried": ["+2", "+1", "0", "−1", "−2"], "sites": 6, "levels": [{"charges": "+2/+1", "above_valence_edge_in_hse06_ev": {"mean": 2.73, "standard_deviation": 0.49, "sites": 6}, "below_conduction_edge_in_hse06_ev": {"mean": -0.04, "standard_deviation": 0.42, "sites": 6}, "above_valence_edge_by_site_in_hse06_ev": [2.75, 2.32, 3.46, 2.84, 2.06, 2.95], "above_valence_edge_where_all_carriers_are_on_or_beside_the_defect_in_hse06_ev": {"mean": 2.69, "standard_deviation": 0.54, "sites": 5}, "above_valence_edge_in_r2scan_ev": {"mean": 1.75, "standard_deviation": 0.47, "sites": 6}, "notes_on_hse06": ["At 3 of the 6 sites it lies above the conduction edge, so charge +1 is at best metastable.", "At 1 of the 6 sites a carrier lies mainly on the film's atoms beyond the defect's first neighbours at charge +2 and +1, in a trap that the film has anyway or that the defect made."]}, {"charges": "+1/0", "above_valence_edge_in_hse06_ev": {"mean": 2.64, "standard_deviation": 0.27, "sites": 6}, "below_conduction_edge_in_hse06_ev": {"mean": 0.05, "standard_deviation": 0.34, "sites": 6}, "above_valence_edge_by_site_in_hse06_ev": [2.69, 2.74, 2.88, 2.11, 2.78, 2.65], "above_valence_edge_where_all_carriers_are_on_or_beside_the_defect_in_hse06_ev": {"mean": 2.64, "standard_deviation": 0.3, "sites": 5}, "above_valence_edge_in_r2scan_ev": {"mean": 1.77, "standard_deviation": 0.27, "sites": 5}, "notes_on_hse06": ["At 3 of the 6 sites it lies above the conduction edge, so charge 0 is at best metastable.", "At 1 of the 6 sites neither charge is the lowest anywhere in the gap.", "At 1 of the 6 sites a carrier lies mainly on the film's atoms beyond the defect's first neighbours at charge +1 and 0, in a trap that the film has anyway or that the defect made."]}, {"charges": "0/−1", "above_valence_edge_in_hse06_ev": {"mean": 3.21, "standard_deviation": 0.59, "sites": 6}, "below_conduction_edge_in_hse06_ev": {"mean": -0.52, "standard_deviation": 0.53, "sites": 6}, "above_valence_edge_by_site_in_hse06_ev": [3.72, 2.72, 2.75, 3.05, 2.85, 4.16], "above_valence_edge_where_all_carriers_are_on_or_beside_the_defect_in_hse06_ev": {"mean": 3.02, "standard_deviation": 0.41, "sites": 5}, "above_valence_edge_in_r2scan_ev": {"mean": 1.9, "standard_deviation": 0.4, "sites": 5}, "notes_on_hse06": ["At all 6 sites it lies above the conduction edge, so charge −1 is at best metastable.", "At 1 of the 6 sites a carrier lies mainly on the film's atoms beyond the defect's first neighbours at charge 0, in a trap that the film has anyway or that the defect made."]}, {"charges": "−1/−2", "above_valence_edge_in_hse06_ev": {"mean": 2.7, "standard_deviation": 0.37, "sites": 6}, "below_conduction_edge_in_hse06_ev": {"mean": -0.01, "standard_deviation": 0.34, "sites": 6}, "above_valence_edge_by_site_in_hse06_ev": [3.44, 2.6, 2.65, 2.47, 2.48, 2.58], "above_valence_edge_in_r2scan_ev": {"mean": 1.88, "standard_deviation": 0.38, "sites": 6}, "notes_on_hse06": ["At 4 of the 6 sites neither charge is the lowest anywhere in the gap.", "At 1 of the 6 sites it lies above the conduction edge, so charge −2 is at best metastable."]}, {"charges": "+2/0", "above_valence_edge_in_hse06_ev": {"mean": 2.69, "standard_deviation": 0.28, "sites": 6}, "below_conduction_edge_in_hse06_ev": {"mean": 0.0, "standard_deviation": 0.26, "sites": 6}, "above_valence_edge_by_site_in_hse06_ev": [2.72, 2.53, 3.17, 2.47, 2.42, 2.8], "above_valence_edge_where_all_carriers_are_on_or_beside_the_defect_in_hse06_ev": {"mean": 2.66, "standard_deviation": 0.31, "sites": 5}, "above_valence_edge_in_r2scan_ev": {"mean": 1.74, "standard_deviation": 0.27, "sites": 5}, "notes_on_hse06": ["At 2 of the 6 sites it lies above the conduction edge, so charge 0 is at best metastable.", "At 1 of the 6 sites a carrier lies mainly on the film's atoms beyond the defect's first neighbours at charge +2 and 0, in a trap that the film has anyway or that the defect made."]}, {"charges": "+1/−1", "above_valence_edge_in_hse06_ev": {"mean": 2.92, "standard_deviation": 0.31, "sites": 6}, "below_conduction_edge_in_hse06_ev": {"mean": -0.23, "standard_deviation": 0.29, "sites": 6}, "above_valence_edge_by_site_in_hse06_ev": [3.2, 2.73, 2.81, 2.58, 2.82, 3.4], "above_valence_edge_where_all_carriers_are_on_or_beside_the_defect_in_hse06_ev": {"mean": 2.83, "standard_deviation": 0.23, "sites": 5}, "above_valence_edge_in_r2scan_ev": {"mean": 1.92, "standard_deviation": 0.29, "sites": 6}, "notes_on_hse06": ["At 5 of the 6 sites it lies above the conduction edge, so charge −1 is at best metastable.", "At 1 of the 6 sites neither charge is the lowest anywhere in the gap.", "At 1 of the 6 sites a carrier lies mainly on the film's atoms beyond the defect's first neighbours at charge +1, in a trap that the film has anyway or that the defect made."]}, {"charges": "0/−2", "above_valence_edge_in_hse06_ev": {"mean": 2.95, "standard_deviation": 0.41, "sites": 6}, "below_conduction_edge_in_hse06_ev": {"mean": -0.26, "standard_deviation": 0.35, "sites": 6}, "above_valence_edge_by_site_in_hse06_ev": [3.58, 2.66, 2.7, 2.76, 2.67, 3.37], "above_valence_edge_where_all_carriers_are_on_or_beside_the_defect_in_hse06_ev": {"mean": 2.87, "standard_deviation": 0.4, "sites": 5}, "above_valence_edge_in_r2scan_ev": {"mean": 1.92, "standard_deviation": 0.39, "sites": 5}, "notes_on_hse06": ["At 4 of the 6 sites it lies above the conduction edge, so charge −2 is at best metastable.", "At 1 of the 6 sites neither charge is the lowest anywhere in the gap.", "At 1 of the 6 sites a carrier lies mainly on the film's atoms beyond the defect's first neighbours at charge 0, in a trap that the film has anyway or that the defect made."]}], "vertical_levels": [{"from_charge": "+1", "to_charge": "+2", "above_valence_edge_in_hse06_ev": {"mean": 0.96, "standard_deviation": 0.41, "sites": 5}, "below_conduction_edge_in_hse06_ev": {"mean": 1.72, "standard_deviation": 0.42, "sites": 5}, "above_valence_edge_by_site_in_hse06_ev": [1.29, 0.84, 1.42, 0.4, 0.85, null], "notes_on_hse06": ["At 1 of the 6 sites there is no value, as a carrier lay away from the defect, the orbital nearest the gap wasn't the defect's, the changed state wasn't found on it, or a calculation failed. The mean leaves such sites out."]}, {"from_charge": "+1", "to_charge": "0", "above_valence_edge_in_hse06_ev": {"mean": 3.27, "sites": 1}, "below_conduction_edge_in_hse06_ev": {"mean": -0.48, "sites": 1}, "above_valence_edge_by_site_in_hse06_ev": [null, null, null, 3.27, null, null], "notes_on_hse06": ["At 5 of the 6 sites there is no value, as a carrier lay away from the defect, the orbital nearest the gap wasn't the defect's, the changed state wasn't found on it, or a calculation failed. The mean leaves such sites out.", "At 1 of the 6 sites it lies within the conduction band."]}, {"from_charge": "0", "to_charge": "+1", "above_valence_edge_in_hse06_ev": {"mean": 1.27, "standard_deviation": 0.35, "sites": 5}, "below_conduction_edge_in_hse06_ev": {"mean": 1.41, "standard_deviation": 0.38, "sites": 5}, "above_valence_edge_by_site_in_hse06_ev": [1.67, 0.89, 1.19, 1.01, 1.58, null], "notes_on_hse06": ["At 1 of the 6 sites there is no value, as a carrier lay away from the defect, the orbital nearest the gap wasn't the defect's, the changed state wasn't found on it, or a calculation failed. The mean leaves such sites out."]}, {"from_charge": "−1", "to_charge": "0", "above_valence_edge_in_hse06_ev": {"mean": 1.03, "standard_deviation": 0.53, "sites": 5}, "below_conduction_edge_in_hse06_ev": {"mean": 1.65, "standard_deviation": 0.46, "sites": 5}, "above_valence_edge_by_site_in_hse06_ev": [1.25, 0.95, null, 0.7, 0.46, 1.81], "notes_on_hse06": ["At 1 of the 6 sites there is no value, as a carrier lay away from the defect, the orbital nearest the gap wasn't the defect's, the changed state wasn't found on it, or a calculation failed. The mean leaves such sites out."]}, {"from_charge": "−1", "to_charge": "−2", "above_valence_edge_in_hse06_ev": {"mean": 3.59, "standard_deviation": 0.24, "sites": 2}, "below_conduction_edge_in_hse06_ev": {"mean": -0.98, "standard_deviation": 0.1, "sites": 2}, "above_valence_edge_by_site_in_hse06_ev": [null, null, 3.75, null, 3.42, null], "notes_on_hse06": ["At 4 of the 6 sites there is no value, as a carrier lay away from the defect, the orbital nearest the gap wasn't the defect's, the changed state wasn't found on it, or a calculation failed. The mean leaves such sites out.", "At 2 of the 6 sites it lies within the conduction band."]}, {"from_charge": "−2", "to_charge": "−1", "above_valence_edge_in_hse06_ev": {"mean": 1.35, "standard_deviation": 0.22, "sites": 6}, "below_conduction_edge_in_hse06_ev": {"mean": 1.34, "standard_deviation": 0.29, "sites": 6}, "above_valence_edge_by_site_in_hse06_ev": [1.26, 1.24, 1.69, 1.17, 1.56, 1.2]}], "u_by_charge_in_hse06_ev": {"+1": {"mean": -0.05, "standard_deviation": 0.62, "sites": 5}, "0": {"mean": 0.38, "standard_deviation": 0.55, "sites": 5}, "−1": {"mean": -0.29, "standard_deviation": 0.2, "sites": 5}}, "states_in_hse06": [{"charge": "+2", "sites_by_where_its_carriers_lie": {"on or beside the defect": 5, "some trapped elsewhere in the film": 1}, "sites_where_it_is_the_lowest_of_the_charges_tried_somewhere_in_the_gap": 6, "sites_by_unpaired_electrons": {"0": 6}, "sites_with_a_new_bond_between_anions": {"C–O": 6}, "the_guests_spin_and_bonds_are_of": "the 5 of these sites with no carrier elsewhere", "bonds_of_the_added_C": {"O": {"mean_number": 1.4, "mean_length_angstrom": 1.31}, "Ga": {"mean_number": 1.2, "mean_length_angstrom": 1.98}, "Zn": {"mean_number": 0.4, "mean_length_angstrom": 2.01}, "In": {"mean_number": 0.2, "mean_length_angstrom": 2.18}}, "formation_energy_in_r2scan_ev": {"mean": 2.88, "standard_deviation": 0.86, "sites": 6}}, {"charge": "+1", "sites_by_where_its_carriers_lie": {"on or beside the defect": 5, "some trapped elsewhere in the film": 1}, "sites_where_it_is_the_lowest_of_the_charges_tried_somewhere_in_the_gap": 2, "sites_by_unpaired_electrons": {"1": 6}, "sites_by_element_with_most_spin": {"C": 5, "In": 1}, "sites_with_a_new_bond_between_anions": {"C–O": 6}, "the_guests_spin_and_bonds_are_of": "the 5 of these sites with no carrier elsewhere", "spin_on_the_added_C_where_the_state_has_unpaired_electrons": {"mean": 0.52, "standard_deviation": 0.11, "sites": 5}, "bonds_of_the_added_C": {"Ga": {"mean_number": 1.2, "mean_length_angstrom": 1.95}, "O": {"mean_number": 1.0, "mean_length_angstrom": 1.35}, "Zn": {"mean_number": 0.8, "mean_length_angstrom": 2.05}, "In": {"mean_number": 0.8, "mean_length_angstrom": 2.31}}, "formation_energy_in_r2scan_ev": {"mean": 4.62, "standard_deviation": 0.71, "sites": 6}}, {"charge": "0", "sites_by_where_its_carriers_lie": {"on or beside the defect": 5, "some trapped elsewhere in the film": 1}, "sites_where_it_is_the_lowest_of_the_charges_tried_somewhere_in_the_gap": 2, "sites_by_unpaired_electrons": {"0": 6}, "sites_with_a_new_bond_between_anions": {"C–O": 6}, "the_guests_spin_and_bonds_are_of": "the 5 of these sites with no carrier elsewhere", "bonds_of_the_added_C": {"Ga": {"mean_number": 1.2, "mean_length_angstrom": 1.93}, "O": {"mean_number": 1.0, "mean_length_angstrom": 1.5}, "In": {"mean_number": 1.0, "mean_length_angstrom": 2.19}, "Zn": {"mean_number": 0.8, "mean_length_angstrom": 1.97}}, "formation_energy_in_r2scan_ev": {"mean": 6.62, "standard_deviation": 0.48, "sites": 5}}, {"charge": "−1", "sites_by_where_its_carriers_lie": {"on or beside the defect": 6}, "sites_where_it_is_the_lowest_of_the_charges_tried_somewhere_in_the_gap": 0, "sites_by_unpaired_electrons": {"1": 6}, "sites_by_element_with_most_spin": {"C": 6}, "sites_with_a_new_bond_between_anions": {"C–O": 1}, "spin_on_the_added_C_where_the_state_has_unpaired_electrons": {"mean": 0.69, "standard_deviation": 0.17, "sites": 6}, "bonds_of_the_added_C": {"In": {"mean_number": 1.3, "mean_length_angstrom": 2.22}, "Ga": {"mean_number": 1.2, "mean_length_angstrom": 1.91}, "Zn": {"mean_number": 1.0, "mean_length_angstrom": 2.02}, "O": {"mean_number": 0.2, "mean_length_angstrom": 1.33}}, "formation_energy_in_r2scan_ev": {"mean": 8.47, "standard_deviation": 0.18, "sites": 6}}, {"charge": "−2", "sites_where_it_is_the_lowest_of_the_charges_tried_somewhere_in_the_gap": 1, "sites_by_unpaired_electrons": {"0": 6}, "bonds_of_the_added_C": {"Ga": {"mean_number": 1.5, "mean_length_angstrom": 1.96}, "In": {"mean_number": 1.5, "mean_length_angstrom": 2.17}, "Zn": {"mean_number": 1.3, "mean_length_angstrom": 2.0}}, "formation_energy_in_r2scan_ev": {"mean": 10.35, "standard_deviation": 0.42, "sites": 6}}], "film": {"cells": 6, "atoms_in_a_cell": {"Ga": 15, "In": 15, "O": 60, "Zn": 15}, "atoms_of_all_its_cells_by_number_of_bonds_in_r2scan": {"Ga": {"4": 48, "5": 37, "6": 5}, "In": {"5": 43, "6": 47}, "O": {"2": 1, "3": 147, "4": 210, "5": 2}, "Zn": {"3": 1, "4": 60, "5": 28, "6": 1}}, "density_in_r2scan_rvv10_g_per_cm3": 6.09, "static_dielectric_constant_in_r2scan": 12.78, "electronic_dielectric_constant_in_r2scan": 4.14, "gap_in_hse06_ev": 2.69, "gap_in_r2scan_ev": 1.5, "cells_found_to_trap_one_hole_stably_with_nothing_added_in_hse06": "6 of 6", "level_of_that_hole_above_valence_edge_in_hse06_ev": {"mean": 0.62, "standard_deviation": 0.11, "sites": 6}, "cells_found_to_trap_one_electron_stably_with_nothing_added_in_hse06": "0 of 6"}, "run_times": ["a batch of r²SCAN relaxations in our DFT code, 183 runs (105 atoms): 16 to 971 s each on 16 vCPUs (AMD EPYC, Intel Xeon).", "a batch of r²SCAN single points in our DFT code, 6 runs (105 atoms): 10 to 14 s each on 16 vCPUs (AMD EPYC).", "a batch of HSE06 relaxations in our DFT code, 50 runs (2 to 105 atoms): 22 to 958 s each on 16 vCPUs (AMD EPYC).", "a batch of HSE06 single points in our DFT code, 12 runs (105 atoms): 35 to 1,600 s each on 16 vCPUs (AMD EPYC, Intel Xeon)."]}